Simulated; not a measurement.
{"formula": "PbZrO3", "space_group": "Amm2", "property": "barrier to an ion's migration", "of": {"ion": "Pb", "charge": 2, "mechanism": "vacancy", "path": "the easiest that leads in all three directions"}, "method": {"name": "r²SCAN in a supercell, on paths from nudged elastic bands in the learned potential PET-MAD", "program": "The DFT code, with UPET 0.3.1 and ASE 3.30 for the paths", "known_error": "For doubly charged ions in crystals without moments we have compared only four barriers with measurements, which plain r²SCAN missed by 0.1 to 0.3 eV, three of them too low; the highest of those barriers is about 2.7 eV."}, "notes": ["The barrier is the least energy, above the lowest form of one isolated vacancy, at which the hops that were found join into one network in three directions. The energy to make the vacancy, its binding to other defects, and zero-point motion are left out.", "The supercell has 80 atoms and repeats every 11.8 Å, with the crystal's lattice held. The vacancy is made by removing Pb²⁺, against a uniform background charge, so no polaron goes with it.", "The potential's own figures and the size corrections come from structures that the learned potential PET-MAD relaxed and DFT didn't. The potential was trained on r²SCAN, and has no notion of charge.", "Each energy has its own size correction, for the strain between the defect and its periodic copies, which the potential finds in a cell of 320 atoms. By a sum over point charges, the charge's interaction with its copies makes the barrier too high by about 0.8 eV divided by the static permittivity, which wasn't calculated.", "The search follows a limited number of forms and hops, and can miss a lower path.", "Fixed settings of the search for hops, unless a run says otherwise: BFGS relaxes the defect's forms to 0.015 eV/Å or for 150 steps, whichever comes first. Each hop is first relaxed halfway along, in up to 5 of the roomiest ways past the atoms in between. Only hops that may bear on a barrier, and a few more, get a band, by one of those ways. Another way gets one only if its middle lies below that band's top, so a lower way can be missed. A band starts with 5 to 9 images between its ends, and has springs of 1 eV/Å² and the improved tangent. FIRE moves it to 0.3 eV/Å or for 25 steps, and then, with its top image climbing and looser limits for the others, to 0.04 eV/Å or for 80 steps. A band that passes a resting place is split there. A top image that hasn't settled is then moved on its own, by BFGS. A hop is given up if its ends relax to other places, if over 0.12 eV/Å is left on its top image, or if an atom jumps over 2.2 Å between images. In a larger cell BFGS relaxes each form and saddle to 0.01 eV/Å or for 110 steps, with a saddle kept from moving along its band. Any band still running 120 minutes into the search is stopped, and so is any relaxation at 180 minutes.", "Fixed settings of DFT's correction of a hop: it takes up to 10 quasi-Newton steps, which start from the potential's force constants and move no atom over 0.2 Å. They end once the next is predicted to change the energy by under 0.02 eV, or 0.06 after the last that is allowed, and that change is added. A saddle whose first forces reach 0.15 eV/Å (rms) is also tested by a step off it, if any step is left.", "The values leave out spin–orbit coupling.", "The remaining notes are on the crystal's structure and ground state.", "A real form can lie above another if it is made at high pressure or temperature. DFT can also misrank two forms, as r²SCAN puts rutile above anatase, and hcp Co above bcc.", "The gap in r²SCAN is typically 20 to 30% too narrow, by our tests.", "With spin–orbit coupling a gap in r²SCAN is usually too narrow, so it needn't be nearer the real one than the gap without."], "caution": "Some of these results are doubtful; see the notes after them.", "structure": {"cell": {"a": 4.134, "b": 5.894, "c": 6.024}, "sites": [["Pb", "2a", 0, 0, 0], ["Zr", "2b", 0.5, 0, 0.4408], ["O", "2a", 0, 0, 0.389], ["O", "4e", 0.5, 0.2342, 0.1516]], "relaxed_in": "r²SCAN", "starting_structure": "a calculated one from the Materials Project"}, "values": {"barrier_in_all_three_directions_eV": 3.13, "hops_calculated_in_DFT": [{"between": "two Pb sites", "length_Å": 4.13, "direction": "along a", "saddle_above_the_lowest_form_eV": 2.9}, {"between": "two Pb sites", "length_Å": 4.21, "direction": "along ⟨011⟩", "saddle_above_the_lowest_form_eV": 3.13}], "neighbours_of_the_moving_ion": {"at_the_limiting_saddle": "4 O at 2.28 to 2.38 Å and 4 Zr at 3.13 Å", "nearest_other_atom_there": "O at 3.38 Å", "nearest_O_there_had_they_not_moved": "1.92 to 2.30 Å", "nearest_O_when_it_is_on_its_lattice_site": "5 at 2.34 to 2.65 Å"}, "size_correction_in_the_barrier_eV": 0.08, "by_the_learned_potential_alone": {"barrier_in_all_three_directions_eV": 3.01, "energies_along_the_limiting_hop_without_size_correction_eV": [0.0, 0.19, 0.45, 0.93, 2.04, 2.93, 1.29, 0.15, 0.0], "limiting_hop_bows_by_Å": 0.4}}, "ground_state": {"method": "r²SCAN", "program": "dft", "energy_above_hull_meV_per_atom": 41, "magnetic_order": "none"}, "notes_on_the_results": {"notes": ["In PET-MAD the perfect supercell is slightly unstable: relaxed from small random shifts, its atoms end up to 0.28 Å from their sites, and its energy falls by 5.6 meV per atom, or 0.45 eV in all. The hops are those of the distorted supercell, with one of each kind standing for the rest.", "On the potential's vacancy and saddle, r²SCAN found forces of 0.19 eV/Å (rms). Relaxing them in r²SCAN moved atoms by up to 0.12 Å. That took 1 step for the vacancy and 3 steps for the saddle.", "Of 5 candidate hops, the potential has a finished band for 2. Those with no finished band include one of 5.89 Å along b, whose roughly relaxed middle lies at 4.84 eV.", "The easiest path, which crosses the crystal along a, takes 2.90 eV, by a calculation that rests partly on structures which only the potential relaxed.", "The potential's own barrier is rough, as any over 3 eV is, since a potential learns few cells that are so squeezed.", "In the supercell the potential has 2.63 eV for the saddle that limits its own easiest path, and on the same structures, with no atom moved, a second potential, PET-OMat, has 2.40 eV.", "The remaining notes are on the crystal's structure and ground state.", "Another structure of this formula, a measured one (COD 2003071) in space group Pbam, lies 8 meV per atom below the crystal."]}, "run_times": {"this_property": ["The learned potential PET-MAD, relaxations and nudged elastic bands for a vacancy's hops, then single points of the smaller cell in PET-OMat (79 atoms, at least 2 paths, minima and saddles relaxed again with 319 atoms): 6.2 min on 16 vCPUs (Intel Xeon).", "The learned potential PET-MAD, finite-difference Hessian to precondition DFT's steps, 3 runs (79 atoms): 65 s to 1.7 min each on 4 vCPUs (AMD EPYC), summing to 3.9 min.", "r²SCAN single point, 11 runs (79 atoms, 1 k-point, charged cell): 21 to 35 s each on 4 vCPUs (AMD EPYC), summing to 4.6 min.", "Together these used 2.2 vCPU-hours."]}}